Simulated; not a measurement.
{"formula": "C16H30N2O4", "space_group": "C2", "property": "band gap", "method": {"name": "HSE06, without phonons or spin–orbit coupling, but for the values that name the coupling", "program": "dft", "known_error": "In our tests on crystals of molecules or rare-gas atoms, HSE06's gap was 2 to 4.6 eV narrower than our G₀W₀'s and 3.8 narrower than one measured band gap, though 0.3 above one edge of absorption."}, "notes": ["Coordinates of k are in the reciprocal axes of the conventional cell."], "structure": {"cell": {"a": 18.731, "b": 9.021, "c": 5.153, "beta": 102.68}, "sites": [["C", "4c", 0.0289, 0, 0.4154], ["C", "4c", 0.0287, 0.2796, 0.4162], ["C", "4c", 0.0757, 0.1405, 0.4676], ["C", "4c", 0.1035, 0.8044, 0.2798], ["C", "4c", 0.1187, 0.5193, 0.9931], ["C", "4c", 0.1777, 0.5908, 0.2071], ["C", "4c", 0.2166, 0.4744, 0.4006], ["C", "4c", 0.2327, 0.6775, 0.0904], ["H", "4c", 0.0008, 0.9961, 0.2059], ["H", "4c", 0.001, 0.2839, 0.2055], ["H", "4c", 0.0624, 0.3792, 0.4572], ["H", "4c", 0.0756, 0.4736, 0.0811], ["H", "4c", 0.0874, 0.83, 0.658], ["H", "4c", 0.0946, 0.5974, 0.8375], ["H", "4c", 0.1063, 0.1385, 0.6752], ["H", "4c", 0.1158, 0.1378, 0.3419], ["H", "4c", 0.1431, 0.4284, 0.9022], ["H", "4c", 0.1772, 0.4151, 0.4895], ["H", "4c", 0.2055, 0.756, 0.941], ["H", "4c", 0.2297, 0.2368, 0.7523], ["H", "4c", 0.2354, 0.1001, 0.0017], ["H", "4c", 0.2443, 0.3947, 0.2977], ["H", "4c", 0.2427, 0.0257, 0.4406], ["O", "4c", 0.095, 0.8491, 0.0502], ["O", "4c", 0.1442, 0.6855, 0.38], ["N", "4c", 0.0736, 0.8673, 0.4678]], "relaxed_in": "r²SCAN+rVV10", "starting_structure": "a measured one from the Crystallography Open Database"}, "values": {"band_gap_eV": 6.64, "gap_type": "indirect, but nearly direct", "valence_top_at": "zone-boundary point k = (1, 0, 0)", "conduction_bottom_at": "Γ", "least_direct_gap_eV": 6.65, "least_direct_gap_at": "Γ", "band_gap_with_spin_orbit_eV": 6.64}, "ground_state": {"method": "r²SCAN+rVV10", "program": "dft", "energy_above_hull_meV_per_atom": 88, "band_gap_eV": 5.57, "magnetic_order": "none"}, "notes_on_the_results": {"notes": ["Spin–orbit coupling doesn't change the gap in r²SCAN on this structure, and so is taken not to change HSE06's."]}, "run_times": {"this_property": ["HSE06 single point with band energies (52 atoms, 12 k-points, bands at 4 k-points): 23 s on 16 vCPUs (AMD EPYC).", "r²SCAN single point, 2 runs (52 atoms): 8 s (24 k-points) and 15 s (105 k-points) on 16 vCPUs (AMD EPYC).", "r²SCAN single point with band energies, 2 runs (52 atoms, 24 k-points): 13 s (bands at 21 k-points) and 26 s (bands at 77 k-points) on 16 vCPUs (AMD EPYC).", "r²SCAN+SOC single point with band energies (52 atoms, 24 k-points, with a search for the band edges over many further k-points): 1.7 min on 16 vCPUs (AMD EPYC).", "Together these used 50 vCPU-minutes.", "Of these, the runs added for a study of the band edges with spin–orbit coupling (methods run: r²SCAN, r²SCAN+SOC) used 44 vCPU-minutes.", "A calculation may also rest on runs that weren't added for it."]}}